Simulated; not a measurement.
{"formula": "Ca2AlSbO6", "space_group": "P2_1/c", "property": "refractive index and optical absorption", "method": {"name": "r²SCAN by independent particles, moved to HSE06's gap, without excitons, local fields, phonons or spin–orbit coupling", "program": "dft", "known_error": "In our tests on 54 crystals with direct gaps over 1.2 eV, it missed the refractive index measured below the gap by 3% on average, while Abbe numbers were about a quarter too high, and absorption near the edge was often only half the measured."}, "notes": ["If p, d or f levels of Sb form a band edge, spin–orbit coupling mixes them, which can brighten a weak or forbidden transition, though not one that parity forbids, and can shrink the spread between polarisations.", "The remaining notes are on the crystal's structure and ground state.", "The gap in r²SCAN is typically 20 to 30% too narrow, by our tests."], "values": {"refractive_index_at_long_wavelengths": 1.86, "electronic_permittivity": 3.46, "refractive_index_at_589_nm": 1.88, "refractive_index_at_589_nm_by_polarisation": {"at 22° from c": 1.88, "along b": 1.88, "at 13° from a": 1.89}, "birefringence_at_long_wavelengths": 0.011, "birefringence_at_589_nm": 0.011, "abbe_number": 51, "onset_of_direct_absorption_at_1_per_μm_eV": 5.55, "onset_above_band_gap_eV": 0.4, "onset_of_direct_absorption_at_10_per_μm_eV": 5.87, "direct_absorption_at_589_nm_per_μm": 0, "efficiency_of_an_ideal_solar_cell_0.5_μm_thick_by_direct_absorption_percent": 0.0}, "structure": {"cell": {"a": 5.354, "b": 5.417, "c": 9.285, "beta": 125.07}, "sites": [["Ca", "4e", 0.2407, 0.0394, 0.7493], ["Al", "2a", 0, 0, 0], ["Sb", "2d", 0.5, 0, 0.5], ["O", "4e", 0.1662, 0.2148, 0.4601], ["O", "4e", 0.2464, 0.7075, 0.4603], ["O", "4e", 0.322, 0.0185, 0.2457]], "relaxed_in": "r²SCAN", "starting_structure": "a calculated one from the Alexandria database"}, "ground_state": {"method": "r²SCAN", "program": "dft", "energy_above_hull_meV_per_atom": 0, "magnetic_order": "none"}, "notes_on_the_results": {"notes": ["Every transition is moved up by 1.01 eV, which makes the least direct gap 5.24 eV, as in HSE06. The band gap in HSE06 is 5.14 eV, and without phonons nothing is absorbed between the two.", "The transition across r²SCAN's least direct gap, at Γ, is forbidden or nearly so: its Kane energy 2|p|²/m is under 0.01 eV. The first transition at that point whose mean Kane energy is 1 eV or more lies 0.30 eV higher.", "Direct absorption that is under 1 per μm, but can still matter in a thick piece, begins at the least direct gap of 5.24 eV.", "Some polarisation reaches 1 per μm at 5.53 eV, and at 5.63 eV all of them do, a spread of 0.10 eV. The first polarisation lies along b and the last at 7° from a, 90° apart.", "Up to 12 eV, the mean ε₂, smoothed, has peaks of 1.8 at 7.2 eV and 5.5 at 10.7 eV.", "The onsets share the error of HSE06's gap. In our tests on crystals other than halides to which it gave 4 to 6 eV, HSE06 missed 14 measured band gaps by 0.4 eV on average, nearly always too narrow, and 28 edges of absorption by as much, either way."]}, "run_times": {"this_property": ["HSE06 single point with band energies (20 atoms, 24 k-points, bands at 4 k-points): 20 s on 16 vCPUs (AMD EPYC).", "r²SCAN single point with independent-particle optics, 2 runs (20 atoms, 72 k-points): 21 s (1 k-point for the optics, 52 empty bands) and 9.2 min (72 empty bands) on 4 vCPUs (AMD EPYC).", "Together these used 43 vCPU-minutes."]}}